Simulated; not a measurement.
{"material": "amorphous Zr₀.₉La₀.₁O₁.₄₂N₀.₃₅ on monolayer WS₂", "family": "amorphous insulators on monolayer channels", "design": {"channel": "WS2", "host": "Zr", "guest": "La", "share": 0.1, "nitrogen": 0.2}, "what": "one periodic stack of amorphous Zr₀.₉La₀.₁O₁.₄₂N₀.₃₅ and monolayer WS₂, with two interfaces", "formula": "La4W12Zr36H8N14O61S24", "method": "A stack is periodic, with one perfect trigonal prismatic sheet of 12 formula units between the two faces of a film of the insulator. The film was melted and quenched alone by the learned potential PET-MAD, with every mass set to 25 u, and four hydrogens on each face, which extra anions balance (two H₂O in an oxide). Restraints kept it within 21 Å, the anions apart, and each hydrogen on an anion near its face. That potential, with D3's dispersion, laid the sheet on the film and set the stack's height. Then r²SCAN+rVV10 relaxed its atoms for up to about eight steps at Γ, and r²SCAN at one other k-point lined up the sheet and the film's middle by the potentials at their atoms. The insulator's edges are medians over 6 cells of the glass alone, which PET-MAD quenched and r²SCAN relaxed. They are from PBE0 with 1/ε∞ of exact exchange, in one snapshot of PET-MAD's zero-point and 300 K vibrations. The sheet is cut from the 2H crystal, as r²SCAN+rVV10 relaxes that. Its edges are the free sheet's in HSE06, each moved as spin–orbit coupling moves r²SCAN's. The code is our DFT code, but for the crystal, the spin–orbit shifts and the glass's ε∞, which are VASP's.", "check_against_measurements": {"summary": "This method failed its check, against 20 barriers for holes by photoemission on MoS₂ and WS₂ of one or more layers. A change of insulator was 1.31 eV off (root mean square), where 0.5 was allowed and predicting no change gives 1.28. The values were 1.0 eV off, and the worst, one each of TiO₂ and ZnO, 2.5 eV. Three changes of channel on silica were 0.95 eV off, against 0.57. Six conduction edges by internal photoemission were from 0.4 eV too low to 1.4 eV too high. These figures are from before hydrogen was tethered to the anions in the melt. The channel's gap, which the barrier for electrons subtracts, is unchecked, as are the density, the permittivity and the bonds.", "properties": {}}, "caveats": ["The barriers rest on the dipoles of the film's faces, which the potential and the assumed amount of hydrogen set, and the standard errors leave that out. The potential feels no long-range field, and nothing keeps a film unpolarised. So a stack's barriers are for the film's middle, between faces whose own can differ by 2 eV. An insulator that is grown on a sheet may meet it quite differently, and its screening of the sheet's gap isn't included.", "A stack has a gap if r²SCAN gives it over 0.3 eV at its one k-point. The others are averaged in, and the mean is unsound if they are the majority.", "By our own rule, a cell is partly crystallised if its cations' strongest Bragg peak is over half a perfect crystal's. Glassy ones have 0.15 to 0.4 of it, and some lie between.", "The hybrid's gaps of these glasses can miss those of real films by about 2 eV either way. Silica's is 9.9 eV against a measured 8.9 (Afanas'ev and Stesmans, 2000).", "The quick quench leaves defects in some films, such as molecules of water, or silicon with under four anions."], "against_photoemission": "This very pair wasn't compared. In the check's ZrO₂ on monolayer WS₂, the barrier for holes is 0.57 eV below one group's measured value. Nitrogen moves the valence edge, and this design may miss by another amount.", "this_stack": {"electron_barrier_ev": 1.784, "hole_barrier_ev": 0.259, "r2scan_gap_at_one_k_point_ev": 1.705}, "mean_of_all_stacks": {"electron_barrier_ev": 1.649, "hole_barrier_ev": 0.398, "percent_with_a_gap": 100.0}, "partly_crystallised": false, "strongest_bragg_peak_of_the_cations": 0.305, "closest_pair_across_without_hydrogen": {"atoms": "S–O", "angstrom": 2.83}, "hydrogens_on_no_anion": 0, "quench_ps": 13.8, "structure_from_learned_potential": {"lattice_angstrom": [[10.97, 0.0, 0.0], [-5.485, 9.5, 0.0], [0.0, 0.0, 23.408]], "sites_fractional": [["W", 0.185, 0.691, 0.0459], ["S", 0.8505, 0.3579, 0.9774], ["S", 0.85, 0.3595, 0.1098], ["W", 0.3511, 0.0252, 0.0455], ["S", 0.0193, 0.6918, 0.9783], ["S", 0.016, 0.6909, 0.1111], ["W", 0.1846, 0.192, 0.0453], ["S", 0.8511, 0.8587, 0.9782], ["S", 0.8516, 0.8586, 0.1121], ["W", 0.3511, 0.5244, 0.0457], ["S", 0.0174, 0.1899, 0.978], ["S", 0.0176, 0.1918, 0.1111], ["W", 0.5186, 0.858, 0.0467], ["S", 0.1852, 0.5253, 0.9785], ["S", 0.182, 0.522, 0.1119], ["W", 0.5172, 0.3578, 0.0451], ["S", 0.1824, 0.0248, 0.9789], ["S", 0.1832, 0.0242, 0.1119], ["W", 0.6844, 0.6915, 0.0452], ["S", 0.3511, 0.3582, 0.9787], ["S", 0.3508, 0.3576, 0.1126], ["W", 0.8511, 0.0244, 0.0453], ["S", 0.5175, 0.6921, 0.9791], ["S", 0.5188, 0.6907, 0.1124], ["W", 0.6833, 0.1913, 0.0447], ["S", 0.3522, 0.8577, 0.9796], ["S", 0.3515, 0.8594, 0.1134], ["W", 0.8499, 0.525, 0.0441], ["S", 0.5167, 0.1911, 0.9782], ["S", 0.5177, 0.1922, 0.1121], ["W", 0.0167, 0.8578, 0.0452], ["S", 0.6833, 0.525, 0.9779], ["S", 0.6847, 0.5247, 0.1116], ["W", 0.0175, 0.358, 0.0443], ["S", 0.6834, 0.0234, 0.979], ["S", 0.6873, 0.028, 0.1126], ["O", 0.0144, 0.5975, 0.3258], ["O", 0.2155, 0.49, 0.299], ["O", 0.7219, 0.1299, 0.5394], ["O", 0.8204, 0.247, 0.4272], ["N", 0.2002, 0.717, 0.42], ["Zr", 0.7755, 0.5793, 0.6881], ["Zr", 0.6253, 0.113, 0.4559], ["O", 0.2643, 0.4685, 0.747], ["Zr", 0.2542, 0.2244, 0.4284], ["Zr", 0.8335, 0.1293, 0.7833], ["Zr", 0.0053, 0.9961, 0.2912], ["O", 0.9601, 0.6984, 0.4645], ["Zr", 0.8535, 0.3514, 0.573], ["O", 0.8933, 0.0249, 0.8359], ["Zr", 0.4738, 0.3211, 0.5262], ["O", 0.3843, 0.1724, 0.5971], ["Zr", 0.2932, 0.5982, 0.3903], ["Zr", 0.2407, 0.7623, 0.5052], ["O", 0.4406, 0.0553, 0.6834], ["O", 0.9251, 0.0444, 0.6042], ["O", 0.9876, 0.2804, 0.5378], ["O", 0.9569, 0.8371, 0.3575], ["O", 0.0185, 0.2476, 0.738], ["O", 0.2965, 0.8336, 0.7765], ["Zr", 0.2121, 0.2553, 0.7602], ["O", 0.1228, 0.4269, 0.4335], ["Zr", 0.0932, 0.6814, 0.6348], ["O", 0.289, 0.2903, 0.6736], ["N", 0.2263, 0.0118, 0.4301], ["Zr", 0.2536, 0.3215, 0.2997], ["O", 0.9177, 0.876, 0.5208], ["Zr", 0.5648, 0.5102, 0.3763], ["O", 0.962, 0.8247, 0.2462], ["Zr", 0.6205, 0.2628, 0.7896], ["O", 0.9635, 0.8199, 0.8416], ["O", 0.1553, 0.8751, 0.6737], ["N", 0.3802, 0.645, 0.4859], ["O", 0.3371, 0.4256, 0.3858], ["Zr", 0.5321, 0.0806, 0.5958], ["O", 0.1151, 0.5775, 0.8063], ["O", 0.5883, 0.9604, 0.2522], ["O", 0.5315, 0.1225, 0.379], ["Zr", 0.9186, 0.1539, 0.3848], ["N", 0.5317, 0.7273, 0.6573], ["O", 0.9427, 0.3053, 0.2138], ["Zr", 0.3775, 0.5163, 0.6736], ["O", 0.9695, 0.4227, 0.6441], ["O", 0.6829, 0.6632, 0.2968], ["O", 0.9669, 0.5999, 0.7163], ["O", 0.6243, 0.0789, 0.7933], ["N", 0.4021, 0.2126, 0.76], ["La", 0.8945, 0.5791, 0.8314], ["N", 0.1442, 0.1639, 0.2403], ["N", 0.094, 0.0273, 0.7626], ["O", 0.4599, 0.9108, 0.4485], ["O", 0.8587, 0.3366, 0.7806], ["O", 0.9148, 0.2969, 0.3228], ["O", 0.3545, 0.7816, 0.3278], ["O", 0.6828, 0.3911, 0.8518], ["Zr", 0.475, 0.2768, 0.6759], ["Zr", 0.7474, 0.9011, 0.6476], ["Zr", 0.7908, 0.1589, 0.2586], ["O", 0.6656, 0.8448, 0.5452], ["N", 0.8212, 0.008, 0.3125], ["O", 0.7417, 0.4986, 0.3615], ["O", 0.8713, 0.5212, 0.2331], ["Zr", 0.375, 0.8499, 0.2506], ["Zr", 0.806, 0.6392, 0.5261], ["N", 0.273, 0.0149, 0.8488], ["Zr", 0.0829, 0.0331, 0.8591], ["O", 0.6021, 0.5179, 0.5497], ["O", 0.3474, 0.0027, 0.291], ["Zr", 0.8715, 0.6578, 0.2986], ["O", 0.1203, 0.5798, 0.5478], ["O", 0.5108, 0.153, 0.5107], ["Zr", 0.1935, 0.4293, 0.5176], ["O", 0.555, 0.4926, 0.6717], ["Zr", 0.5112, 0.2057, 0.3053], ["N", 0.1114, 0.1673, 0.3539], ["Zr", 0.2632, 0.9924, 0.7491], ["La", 0.9363, 0.4964, 0.4177], ["La", 0.4986, 0.8863, 0.7233], ["N", 0.7574, 0.9506, 0.7337], ["Zr", 0.62, 0.8028, 0.3005], ["Zr", 0.4654, 0.72, 0.574], ["Zr", 0.3287, 0.92, 0.3858], ["O", 0.7685, 0.6468, 0.7686], ["O", 0.6847, 0.6582, 0.45], ["N", 0.2692, 0.2877, 0.5116], ["Zr", 0.8764, 0.8631, 0.7656], ["O", 0.8533, 0.8012, 0.6773], ["O", 0.2211, 0.6295, 0.6769], ["O", 0.4825, 0.337, 0.4378], ["O", 0.879, 0.6146, 0.6067], ["O", 0.6755, 0.3709, 0.7172], ["O", 0.4499, 0.699, 0.2405], ["O", 0.6595, 0.2898, 0.6105], ["O", 0.1451, 0.8301, 0.5628], ["O", 0.7406, 0.9885, 0.4416], ["O", 0.6672, 0.2442, 0.2543], ["O", 0.0098, 0.0956, 0.4546], ["O", 0.1753, 0.6814, 0.2231], ["O", 0.4018, 0.8611, 0.5704], ["La", 0.1312, 0.0133, 0.6024], ["Zr", 0.0135, 0.8939, 0.4392], ["Zr", 0.0339, 0.476, 0.2662], ["O", 0.6436, 0.0154, 0.6426], ["O", 0.809, 0.4494, 0.5103], ["Zr", 0.0506, 0.4528, 0.7266], ["O", 0.3191, 0.5102, 0.5924], ["N", 0.456, 0.3517, 0.3066], ["N", 0.5224, 0.6999, 0.3732], ["O", 0.1931, 0.2381, 0.8452], ["Zr", 0.5925, 0.7758, 0.454], ["Zr", 0.8691, 0.0556, 0.5237], ["H", 0.1192, 0.6991, 0.1956], ["H", 0.3734, 0.6085, 0.2533], ["H", 0.1613, 0.1539, 0.1984], ["H", 0.787, 0.4349, 0.2222], ["H", 0.1739, 0.5522, 0.8279], ["H", 0.2245, 0.7343, 0.7857], ["H", 0.3557, 0.1078, 0.8621], ["H", 0.281, 0.9362, 0.8678]]}, "structure_after_r2scan": {"lattice_angstrom": [[10.97, 0.0, 0.0], [-5.485, 9.5, 0.0], [0.0, 0.0, 23.408]], "sites_fractional": [["W", 0.2027, 0.7236, 0.0404], ["S", 0.8695, 0.3911, 0.9715], ["S", 0.8684, 0.392, 0.1054], ["W", 0.3694, 0.0574, 0.04], ["S", 0.0376, 0.7249, 0.9727], ["S", 0.0347, 0.7224, 0.1068], ["W", 0.2022, 0.2257, 0.0399], ["S", 0.8705, 0.8922, 0.9726], ["S", 0.8689, 0.8908, 0.1073], ["W", 0.3698, 0.5577, 0.0396], ["S", 0.0355, 0.2242, 0.9722], ["S", 0.0364, 0.2252, 0.1067], ["W", 0.5368, 0.891, 0.0402], ["S", 0.203, 0.558, 0.9727], ["S", 0.2019, 0.5556, 0.1068], ["W", 0.5358, 0.3908, 0.039], ["S", 0.2001, 0.0583, 0.9741], ["S", 0.2023, 0.0577, 0.1068], ["W", 0.703, 0.7245, 0.0394], ["S", 0.3689, 0.3912, 0.9722], ["S", 0.3703, 0.3915, 0.1068], ["W", 0.8702, 0.0584, 0.0398], ["S", 0.5362, 0.7249, 0.9725], ["S", 0.5372, 0.7241, 0.1066], ["W", 0.7024, 0.2248, 0.039], ["S", 0.3698, 0.8902, 0.9735], ["S", 0.3697, 0.8906, 0.1078], ["W", 0.8689, 0.5577, 0.0389], ["S", 0.5344, 0.223, 0.9723], ["S", 0.5363, 0.225, 0.1066], ["W", 0.0349, 0.89, 0.0404], ["S", 0.7022, 0.5582, 0.9718], ["S", 0.7028, 0.5574, 0.1063], ["W", 0.0353, 0.3906, 0.0394], ["S", 0.7028, 0.0572, 0.9726], ["S", 0.704, 0.0597, 0.1068], ["O", 0.0121, 0.5819, 0.3248], ["O", 0.2152, 0.4767, 0.2827], ["O", 0.719, 0.126, 0.5405], ["O", 0.8219, 0.2427, 0.4246], ["N", 0.203, 0.7137, 0.4246], ["Zr", 0.7552, 0.5607, 0.6886], ["Zr", 0.6294, 0.1081, 0.4561], ["O", 0.2579, 0.4553, 0.7473], ["Zr", 0.2488, 0.2138, 0.4297], ["Zr", 0.8212, 0.1136, 0.7848], ["Zr", 0.0117, 0.9859, 0.2911], ["O", 0.9813, 0.7027, 0.4736], ["Zr", 0.8487, 0.3505, 0.5755], ["O", 0.878, 0.0037, 0.8365], ["Zr", 0.4697, 0.3099, 0.5294], ["O", 0.3742, 0.1561, 0.5987], ["Zr", 0.3057, 0.6005, 0.3998], ["Zr", 0.1901, 0.7487, 0.5117], ["O", 0.4313, 0.044, 0.6862], ["O", 0.9147, 0.0365, 0.6063], ["O", 0.9828, 0.2757, 0.5403], ["O", 0.9442, 0.8234, 0.3606], ["O", 0.0115, 0.2335, 0.7428], ["O", 0.2908, 0.8174, 0.7811], ["Zr", 0.211, 0.2469, 0.7638], ["O", 0.1253, 0.4268, 0.4359], ["Zr", 0.0771, 0.6714, 0.6445], ["O", 0.2757, 0.2699, 0.6748], ["N", 0.2211, 0.0008, 0.4329], ["Zr", 0.2529, 0.315, 0.2991], ["O", 0.9043, 0.8702, 0.5199], ["Zr", 0.558, 0.4943, 0.3823], ["O", 0.019, 0.8254, 0.2533], ["Zr", 0.6083, 0.2469, 0.7928], ["O", 0.9564, 0.8045, 0.8391], ["O", 0.1444, 0.8618, 0.684], ["N", 0.3905, 0.6341, 0.4862], ["O", 0.3277, 0.4146, 0.3848], ["Zr", 0.5212, 0.0697, 0.5938], ["O", 0.105, 0.5593, 0.8094], ["O", 0.587, 0.9545, 0.2522], ["O", 0.5299, 0.1276, 0.3832], ["Zr", 0.9196, 0.1459, 0.3835], ["N", 0.5193, 0.711, 0.6564], ["O", 0.9284, 0.2972, 0.2085], ["Zr", 0.3664, 0.5041, 0.6721], ["O", 0.9568, 0.4026, 0.6494], ["O", 0.7118, 0.6893, 0.2785], ["O", 0.9503, 0.5838, 0.7212], ["O", 0.6126, 0.0632, 0.7951], ["N", 0.3922, 0.2001, 0.7639], ["La", 0.8843, 0.5646, 0.8271], ["N", 0.1413, 0.1543, 0.2388], ["N", 0.0885, 0.0185, 0.7644], ["O", 0.485, 0.9048, 0.4411], ["O", 0.8464, 0.3202, 0.7828], ["O", 0.9222, 0.2903, 0.3196], ["O", 0.361, 0.7717, 0.3333], ["O", 0.6726, 0.378, 0.8544], ["Zr", 0.4636, 0.2586, 0.6782], ["Zr", 0.7346, 0.8839, 0.6455], ["Zr", 0.7887, 0.1517, 0.2582], ["O", 0.6552, 0.8388, 0.5461], ["N", 0.8242, 0.0018, 0.3114], ["O", 0.7419, 0.504, 0.3602], ["O", 0.8662, 0.5171, 0.2306], ["Zr", 0.3707, 0.8377, 0.2563], ["Zr", 0.7999, 0.6292, 0.5289], ["N", 0.2593, 0.9937, 0.854], ["Zr", 0.0704, 0.0174, 0.8586], ["O", 0.5987, 0.5067, 0.5535], ["O", 0.3469, 0.9918, 0.2966], ["Zr", 0.8742, 0.6528, 0.2979], ["O", 0.0985, 0.5657, 0.551], ["O", 0.5047, 0.142, 0.5102], ["Zr", 0.1881, 0.4176, 0.5194], ["O", 0.5406, 0.4749, 0.672], ["Zr", 0.5074, 0.1967, 0.3077], ["N", 0.1112, 0.1539, 0.3528], ["Zr", 0.2572, 0.9785, 0.7548], ["La", 0.9379, 0.4933, 0.4174], ["La", 0.4874, 0.8703, 0.723], ["N", 0.7492, 0.9404, 0.7316], ["Zr", 0.6232, 0.7966, 0.2992], ["Zr", 0.4514, 0.7194, 0.5724], ["Zr", 0.3314, 0.9122, 0.3903], ["O", 0.7517, 0.6365, 0.7678], ["O", 0.6928, 0.6482, 0.4547], ["N", 0.2645, 0.2788, 0.5145], ["Zr", 0.8677, 0.851, 0.7641], ["O", 0.8461, 0.7884, 0.6751], ["O", 0.2088, 0.6169, 0.6802], ["O", 0.4783, 0.3326, 0.4419], ["O", 0.862, 0.582, 0.6106], ["O", 0.6625, 0.357, 0.7206], ["O", 0.4478, 0.6928, 0.2408], ["O", 0.6479, 0.2781, 0.6118], ["O", 0.111, 0.8172, 0.5756], ["O", 0.7529, 0.987, 0.4426], ["O", 0.6675, 0.2404, 0.258], ["O", 0.017, 0.0976, 0.4553], ["O", 0.1671, 0.6925, 0.2237], ["O", 0.3741, 0.8515, 0.5661], ["La", 0.1211, 0.0128, 0.6141], ["Zr", 0.0065, 0.8878, 0.4409], ["Zr", 0.0323, 0.4689, 0.2619], ["O", 0.6185, 0.9865, 0.6384], ["O", 0.8007, 0.4422, 0.5091], ["Zr", 0.0403, 0.4339, 0.7297], ["O", 0.3066, 0.5069, 0.5924], ["N", 0.4544, 0.3453, 0.3094], ["N", 0.5355, 0.6857, 0.3742], ["O", 0.1844, 0.2231, 0.8487], ["Zr", 0.6038, 0.7727, 0.4549], ["Zr", 0.8695, 0.0549, 0.5245], ["H", 0.1041, 0.7336, 0.2244], ["H", 0.3713, 0.5987, 0.2518], ["H", 0.1734, 0.1545, 0.1981], ["H", 0.7822, 0.425, 0.2265], ["H", 0.1628, 0.5338, 0.8317], ["H", 0.2181, 0.7187, 0.7898], ["H", 0.3434, 0.0828, 0.869], ["H", 0.2649, 0.9103, 0.8694]]}, "definitions": "The barrier for holes is the channel's valence edge less the insulator's, and that for electrons is the insulator's conduction edge less the channel's. By our own rule, the glass's valence edge passes over one filled level for every 20 anions, which in oxides usually puts it 0.2 to 0.7 eV under the highest, and with nitrogen can put it further. Its conduction edge passes over up to as many empty levels that are spread over fewer than ten atoms.", "run_times": ["r²SCAN and HSE06 on the channel in our DFT code, 2 runs (3 to 12 atoms): 22 to 28 s each on 16 vCPUs (AMD EPYC, Intel Xeon).", "melt, quench and vibrations of the glass with PET-MAD, 6 runs (108 atoms): 1,938 to 2,370 s each on 4 vCPUs (AMD EPYC).", "r²SCAN relaxation of the glass in our DFT code, 6 runs (108 atoms): 148 to 864 s each on 16 vCPUs (AMD EPYC, Intel Xeon).", "levels of the glass in our DFT code, once with HSE06 and twice with dielectric-dependent PBE0, 6 runs (108 atoms): 274 to 532 s each on 16 vCPUs (AMD EPYC, Intel Xeon).", "melt and quench of the film with PET-MAD, 16 runs (123 atoms): 1,666 to 1,966 s each on 4 vCPUs (AMD EPYC).", "relaxation of the sheet on the film with PET-MAD and D3, 16 runs (159 atoms): 408 to 501 s each on 4 vCPUs (AMD EPYC).", "r²SCAN+rVV10 relaxation of the stack in our DFT code, 16 runs (159 atoms): 70 to 209 s each on 16 vCPUs (AMD EPYC, Intel Xeon)."]}